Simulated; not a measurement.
{"formula": "K4Cd2PbSn", "space_group": "Amm2", "property": "refractive index and optical absorption", "method": {"name": "r²SCAN with spin–orbit coupling, by independent particles, with the shift that would give HSE06's gap without the coupling, and without excitons, local fields or phonons", "program": "dft", "known_error": "In our tests it missed 15 measured gaps of compounds of Tl, Pb or Bi by 0.4 eV on average, mostly too low, and eight refractive indices were 4% too high."}, "notes": ["Each transition is smeared by 0.1 eV, which limits how well an onset is placed.", "The remaining notes are on the crystal's structure and ground state.", "The ground state's two gaps alone don't show whether spin–orbit coupling has inverted the bands.", "Without spin–orbit coupling, the gap in r²SCAN of a compound of Pb, Bi or Po can be far wider than the real one, as it is in PbTe and Bi₂Te₃."], "caution": "Some of these results are doubtful; see the notes after them.", "values": {"refractive_index_at_long_wavelengths": 3.62, "electronic_permittivity": 13.1, "refractive_index_at_589_nm": 3.69, "refractive_index_at_589_nm_by_polarisation": {"along a": 4.3, "along b": 2.38, "along c": 4.14}, "birefringence_at_long_wavelengths": 0.853, "birefringence_at_589_nm": 1.923, "abbe_number": null, "onset_of_direct_absorption_at_1_per_μm_eV": 0.55, "onset_above_band_gap_eV": 0.29, "onset_of_direct_absorption_at_10_per_μm_eV": 1.31, "direct_absorption_at_589_nm_per_μm": 62, "efficiency_of_an_ideal_solar_cell_0.5_μm_thick_by_direct_absorption_percent": 3.0}, "structure": {"cell": {"a": 6.479, "b": 10.977, "c": 8.613}, "sites": [["K", "4d", 0, 0.1721, 0], ["K", "4e", 0.5, 0.1735, 0.2891], ["Cd", "4c", 0.2509, 0, 0.6486], ["Pb", "2a", 0, 0, 0.3775], ["Sn", "2b", 0.5, 0, 0.9126]], "relaxed_in": "r²SCAN", "starting_structure": "a calculated one from the Open Quantum Materials Database"}, "ground_state": {"method": "r²SCAN", "program": "dft", "energy_above_hull_meV_per_atom": 0, "magnetic_order": "none"}, "notes_on_the_results": {"notes": ["Every transition is moved up by 0.11 eV, which without the coupling would make the least direct gap 0.52 eV, as in HSE06. The coupling widens r²SCAN's least direct gap by 0.01 eV, to 0.42 eV, which the shift makes 0.52 eV. It widens r²SCAN's band gap by 0.01 eV, and the same change turns the 0.25 eV in HSE06 into 0.26 eV.", "Some polarisation reaches 1 per μm at 0.52 eV, and at 0.75 eV all of them do, a spread of 0.23 eV. By axis, it is first reached at 0.71 eV along a, 0.52 eV along b and 0.75 eV along c.", "Up to 8 eV, the mean ε₂, smoothed by 0.1 eV, has peaks of 21 at 2.0 eV and 5.1 at 4.7 eV.", "Light of 589 nm lies above the direct gap, so the index there is the real part of a complex one, which we haven't tested and which can change fast with the wavelength. The mean index doesn't rise from 656 nm to 486, where it is 4.25 and 2.30, so it has no Abbe number.", "Sunlight (AM1.5G) offers 69.0 mA/cm² above the band gap of 0.26 eV, of which a film 500 nm thick on a mirror, with no reflection at its front, absorbs 63.5 by direct transitions. With only the radiative loss of a perfect absorber with that gap, a film's efficiency would be 3.0%.", "Without the coupling, by the same functional and shift, absorption would reach 1 per μm at 0.57 eV, which is 0.32 eV above its band gap of 0.25 eV; the spread between polarisations would be 0.31 eV; at 589 nm the absorption would be 70 per μm and the index 3.83; a film's efficiency would be 2.6%.", "The coupling could be strong enough here to have inverted the bands, which this crystal's symmetry wouldn't show. If it has, this isn't an ordinary insulator's spectrum.", "The onsets share the error of HSE06's gap. In our tests on 27 semiconductors to which it gave under 1 eV, HSE06 missed the measured gap by 0.2 eV on average."]}, "run_times": {"this_property": ["r²SCAN single point, 2 runs (8 atoms): 7 s (36 k-points) and 17 s (144 k-points) on 4 vCPUs (Intel Xeon).", "HSE06 single point with band energies, 2 runs (8 atoms, 75 k-points): 32 s (bands at 6 k-points) and 34 s (bands at 5 k-points) on 16 vCPUs (AMD EPYC).", "r²SCAN+SOC single point with band energies (8 atoms, 75 k-points, with a search for the band edges over many further k-points): 20 s on 16 vCPUs (AMD EPYC).", "r²SCAN+SOC ground state and band symmetries (8 atoms, 4×4×4 k-mesh): 57 s on 16 vCPUs (AMD EPYC).", "r²SCAN+SOC single point with independent-particle optics (8 atoms, 105 k-points, 2,835-point k-mesh for the optics, 208 bands): 8.8 min on 16 vCPUs (Intel Xeon).", "r²SCAN single point with independent-particle optics (8 atoms, 105 k-points, 2,835-point k-mesh for the optics, 104 bands): 2.4 min on 16 vCPUs (Intel Xeon).", "r²SCAN single point with independent-particle optics (8 atoms, 96 k-points, 48-point k-mesh for the optics, 104 bands, k·p interpolation between the k-points): 52 s on 4 vCPUs (Intel Xeon).", "Together these used 3.7 vCPU-hours."]}}